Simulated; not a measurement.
{"defect": "interstitial H", "place": "1.0 Å from the electrode's outer plane at interface 1", "stack": "amorphous HfO₂ and amorphous SiO₂ between TiN(001) electrodes with 1.7 more O per nm²", "series": ["Interstitial H, in a stack of amorphous HfO₂ and amorphous SiO₂ between TiN(001) electrodes with 1.7 more O per nm², by its depth", "Interstitials at interface 1, in a stack of amorphous HfO₂ and amorphous SiO₂ between TiN(001) electrodes with 1.7 more O per nm², by the element"], "model": "The clean cell has 311 atoms and an area of 116 Å², with sides of 10.8 and 10.8 Å. It repeats the electrode and the oxide with no vacuum, so it's a shorted capacitor with two interfaces, whose outer planes of metal are 23.0 Å apart. The amorphous HfO₂ lies at interface 1 and reaches 12.2 Å from it, and the amorphous SiO₂ at interface 2. The electrode is 5 atomic planes of rock-salt TiN(001). It has r²SCAN's lattice. The oxide has 2 O atoms beyond its formula for each interface. So thin a glass lies partly in layers along the electrodes. The clean stack has fields of its own, which a charged defect feels: its bands fall towards the boundary between the oxides from both sides, by about 1.2 eV through the SiO₂. The learned potential PET-MAD melted the oxide and cooled it over 19 ps to its bulk's density, with springs that kept the electrode whole, the silica fully bonded and the layers from mixing. r²SCAN took the lowest of 3 such stacks, tried 56 local disturbances on it (none of the last round lowered it by over 0.06 eV), and relaxed its atoms and period. It is one model, and a real interface has many structures. A barrier comes from a straight line through the oxide's inner potentials, extended towards the metal, though in a glass they can bend. ", "method": "Plane-wave PAW DFT, with waves that fade out about a cutoff of 510 eV and end at 561, a shifted 2×2×1 k-mesh and 0.2 eV of Gaussian smearing, extrapolated to none. The meta-GGA r²SCAN relaxed all the atoms. The screened hybrid HSE06, the meta-GGA LAK and the GGA PBEsol are single points on its structures. Each functional's last run had a search for lower electronic states, and a free spin unless a note says otherwise. A hybrid gives the oxide the widest gap of these, and is the least suited to the metal. The learned potential PET-MAD tried it in 14 voids of this region, and relaxed 28 more starts around the best. r²SCAN relaxed 5 of the resulting forms. Before r²SCAN's lowest form was chosen, another learned potential relaxed 64 distortions of the best so far, and r²SCAN relaxed 1 of the new forms that it gave. The lattice is the clean stack's. Every formation energy includes r²SCAN's step to a 4×4×1 mesh, which is +0.03 eV. The oxide's band edges are its bulk's in the same functional, lined up by the potential at its inner atoms. A glass's lie in the tails of its bands. The cell is neutral, so any charge on the defect comes from the electrodes, whose Fermi level sets it. Every value is for this cell's 8.6 × 10¹³ defects per cm², with no correction to a lone defect. Inside the oxide that density favours smaller charges, lowers a positive defect's levels and raises a negative one's. No value has vibrations or temperature.", "known_errors": "Against 10 measured barriers for electrons, in stacks with stoichiometric interfaces, HSE06 was 1.34 eV off on average (42% of their size), mostly too low. That failed our check, as it did no better between like cases than predicting no change. Against 8 measured barriers for electrons, in stacks with oxidised interfaces, HSE06 was 0.80 eV off on average (25% of their size), mostly too low. That failed our check, as it did no better between like cases than predicting no change. A defect's shift of the barrier had the measured sign in 9 of 9 cases in HSE06, as a median over sites, though 7 of those medians were under 0.1 eV. No formation energy or size of a shift was checked. Where this model's barriers differ from a real gate's, a defect inside the oxide can take another charge there, and its energy differs by about its charge times that. In r²SCAN, doubling the cell's area (at one k-point) lowered the formation energies of charged defects inside the oxide by 0.07 to 0.21 eV in HfO₂ (four cases, averaging 3.5% of their mean size) and by 0.4 to 0.5 eV in SiO₂ (three, 23%). It moved two in amorphous Al₂O₃ by −0.1 and +0.7 eV, the second of which had rebuilt the small cell's glass, and two at an interface by up to 0.06 eV. A harder search, from other random starts, agreed within 0.02 eV in 22 of 23 sampled cases, and lowered one O vacancy in a glass by 1.4 eV (23%). Both used only PET-MAD. Further starts from another learned potential lowered 5 of 50 cases by over 0.1 eV, by a median of 0.4 eV (19%) and up to 4.8, and the method says whether this case had those. No search annealed, so a lower form can still be missed, above all in a glass.", "notes": ["The defect's forces on r²SCAN's structure reach 0.6 eV/Å in PBEsol, so a relaxation of its own would lower that energy."], "conventions": "A formation energy exchanges atoms with H₂ molecules. Edges and peaks count from the Fermi level, and the near atoms' places from the defect, with z rising through the oxide from interface 1 to 2. The barrier runs from the Fermi level to the oxide's conduction edge. The bands' shift fades towards a far electrode because the two are shorted. The barrier's shift follows that of the bands back to the nearer interface, and a positive one raises the electrode's effective work function. A peak is one in the density of Kohn–Sham states on the oxide's atoms near the defect, between −5 and +2.8 eV, and isn't a charge transition level. An orbital of both spins that lay wholly on those atoms would count as two states.", "formation_energy_eV": {"HSE06": 0.32, "LAK": 0.51, "r²SCAN": 0.4, "PBEsol": 0.12}, "shift_of_that_barrier_eV": {"HSE06": -0.07, "LAK": -0.06, "r²SCAN": -0.06, "PBEsol": -0.06}, "agreement_of_the_functionals": {"formation_energy": "the same sign in all, with a spread of 0.39 eV, or 116% of its mean size", "shift_of_the_barrier": "the same sign in all, with a spread of 0.01 eV, or 16% of its mean size"}, "relaxed_structure": {"r²SCAN": {"bonds_angstrom": {"H312": {"N114": 1.02}}, "largest_move_of_a_host_atom_angstrom": {"within 5 Å": 0.16, "beyond": 0.04}, "near_atoms_angstrom": {"H312": [0.0, 0.0, 0.0], "N114": [-0.12, -0.01, -1.01], "O308": [0.21, -1.92, 0.99], "O214": [1.95, 0.34, 1.01], "O177": [-0.43, 2.0, 1.04], "Ti118": [2.14, 0.38, -1.04], "Ti125": [0.33, -2.21, -1.06], "Ti119": [-0.47, 2.2, -1.09], "Ti126": [-2.29, -0.41, -1.11], "O206": [-2.49, -0.4, 1.09], "N113": [2.4, -1.69, -0.87], "Hf205": [2.16, -1.67, 1.44], "N108": [1.61, 2.47, -0.93], "Hf174": [1.56, 2.38, 1.24], "Ti96": [-0.07, 0.0, -3.14], "Hf216": [-2.37, 1.69, 1.2], "Hf201": [-1.77, -2.34, 1.21]}}}, "other_minima_without_the_electronic_search": {"r²SCAN": [{"eV_higher": 0.12, "bonded_to": "one N"}, {"eV_higher": 0.44, "bonded_to": "one O"}, {"eV_higher": 0.72, "bonded_to": "one O"}]}, "electrons": {"HSE06": {"oxide_edges_nearest_the_defect_in_the_clean_stack_eV": {"valence": -4.18}, "those_edges_as_the_layer_of_defects_shifts_them_eV": {"valence": -4.23, "conduction": 1.32}, "peaks_that_it_adds_in_that_gap": "none found", "bader_electrons_gained_by_the_electrode": 0.37, "bader_charges": {"H312": 0.43, "N114": -1.73}, "their_changes_from_the_clean_stack": {"N114": 0.02}, "spin_on_the_near_atoms_muB": 0.0, "shift_of_the_oxide's_bands_eV_by_distance_from_that_interface": {"5 Å": -0.05, "8 Å": -0.06, "11 Å": -0.06, "15 Å": -0.05, "18 Å": -0.01}}, "LAK": {"oxide_edges_nearest_the_defect_in_the_clean_stack_eV": {"valence": -3.49}, "those_edges_as_the_layer_of_defects_shifts_them_eV": {"valence": -3.54, "conduction": 1.05}, "peaks_that_it_adds_in_that_gap": "none found", "bader_electrons_gained_by_the_electrode": 0.36, "bader_charges": {"H312": 0.41, "N114": -1.72}, "their_changes_from_the_clean_stack": {"N114": 0.04}, "spin_on_the_near_atoms_muB": 0.0, "shift_of_the_oxide's_bands_eV_by_distance_from_that_interface": {"5 Å": -0.05, "8 Å": -0.05, "11 Å": -0.06, "15 Å": -0.04, "18 Å": -0.01}}, "r²SCAN": {"oxide_edges_nearest_the_defect_in_the_clean_stack_eV": {"valence": -3.34}, "those_edges_as_the_layer_of_defects_shifts_them_eV": {"valence": -3.39, "conduction": 1.06}, "peaks_that_it_adds_in_that_gap": "none found", "bader_electrons_gained_by_the_electrode": 0.36, "bader_charges": {"H312": 0.42, "N114": -1.69}, "their_changes_from_the_clean_stack": {"N114": 0.01}, "spin_on_the_near_atoms_muB": 0.0, "shift_of_the_oxide's_bands_eV_by_distance_from_that_interface": {"5 Å": -0.05, "8 Å": -0.05, "11 Å": -0.06, "15 Å": -0.04, "18 Å": -0.01}}, "PBEsol": {"oxide_edges_nearest_the_defect_in_the_clean_stack_eV": {"valence": -2.91}, "those_edges_as_the_layer_of_defects_shifts_them_eV": {"valence": -2.95, "conduction": 0.94}, "peaks_that_it_adds_in_that_gap": "none found", "bader_electrons_gained_by_the_electrode": 0.37, "bader_charges": {"H312": 0.43, "N114": -1.63}, "their_changes_from_the_clean_stack": {"N114": -0.02}, "spin_on_the_near_atoms_muB": 0.0, "shift_of_the_oxide's_bands_eV_by_distance_from_that_interface": {"5 Å": -0.04, "8 Å": -0.05, "11 Å": -0.05, "15 Å": -0.04, "18 Å": -0.01}}}, "run_times": ["survey of an interstitial's places with the learned potential PET-MAD (312 atoms): 169 s on 16 vCPUs (AMD EPYC).", "search of the defect's forms with the learned potential PET-MAD (312 atoms): 319 s on 16 vCPUs (AMD EPYC).", "relaxation with r²SCAN, 7 runs (311 to 312 atoms): 142 to 687 s each on 16 vCPUs (AMD EPYC).", "single point with r²SCAN, 4 runs (311 to 312 atoms): 472 to 1,177 s each on 32 vCPUs (AMD EPYC).", "relaxations with a learned potential, and not DFT (312 atoms): 15 s on one shared H100.", "single point with HSE06, 2 runs (311 to 312 atoms): 339 to 394 s each on one H100.", "single point with LAK, 2 runs (311 to 312 atoms): 738 to 1,326 s each on 32 vCPUs (AMD EPYC).", "single point with PBEsol, 2 runs (311 to 312 atoms): 500 to 1,015 s each on 32 vCPUs (AMD EPYC)."]}